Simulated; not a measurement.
{"formula": "SrAu2ZnIn", "space_group": "I-4m2", "property": "Mössbauer parameters", "of": {"nucleus": "197Au"}, "method": {"name": "r²SCAN", "program": "dft", "known_error": "Those of linear gold(I) were 11 to 38% too small, and those of square-planar gold(III) up to 1.9 mm/s off, most of all where the measured one is near zero."}, "notes": ["Spin–orbit coupling is left out, which can move the gradients at and beside Au and In. In our tests it moved some heavy elements' by next to nothing, and Bi's in Bi₂Se₃ by over half.", "The line was fitted to shifts from −1.47 to +2.45 mm/s, so one outside that range may be further off."], "values": {"sites": {"Au": {"isomer_shift_mm_per_s": null, "quadrupole_splitting_mm_per_s": -1.76, "Vzz_1e21_V_per_m2": -15.4, "asymmetry": 0.69, "Vzz_axis": "along c (towards a neighbouring Au)"}}}, "structure": {"cell": {"a": 4.34, "c": 12.255}, "sites": [["Sr", "2a", 0, 0, 0], ["Au", "4e", 0, 0, 0.3871], ["Zn", "2c", 0, 0.5, 0.25], ["In", "2d", 0, 0.5, 0.75]], "relaxed_in": "r²SCAN", "starting_structure": "a calculated one from the Alexandria database"}, "ground_state": {"method": "r²SCAN", "program": "dft", "energy_above_hull_meV_per_atom": 22, "magnetic_order": "none"}, "notes_on_the_results": {"notes": ["The parameters are for atoms at rest. Velocities are for the γ ray of 77.3 keV. The splitting has the sign of eQVzz, for the ground level's tabulated quadrupole moment Q of +547 mb (Stone, IAEA, INDC(NDS)-0833, 2021).", "At Au the isomer shift comes out as +4.69 mm/s.", "By Löwdin's projections in the DFT code, Au's d orbitals hold 9.69 electrons, and dxy + dx²−y² − (dxz + dyz)/2 − dz² is +0.01, with z along the axis of Vzz. These counts move charge from anions to cations, so they compare only between sites with like neighbours, and to about 0.03 electron. A positive imbalance makes Vzz more positive, but uneven p orbitals, which aren't counted, often outweigh it.", "The isomer shift is against a source in Pt, from the density at the nucleus by a straight line that is fitted to the measured shifts of 12 sites. It misses those by nearly a fifth of their range, so the shift isn't given as a value."]}, "run_times": {"this_property": ["r²SCAN single point with electric field gradients (5 atoms, 4,000 k-points): 53 s on 4 vCPUs (Intel Xeon).", "r²SCAN single point with electric field gradients on a coarser k-mesh as a check (5 atoms, 1,728 k-points): 36 s on 4 vCPUs (Intel Xeon).", "r²SCAN single point (5 atoms, 800 k-points): 22 s on 4 vCPUs (AMD EPYC).", "Together these used 7.4 vCPU-minutes."]}}